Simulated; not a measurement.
{"material": "P6/mmm YSi₂(10-11) on Pm-3n Nb₃Sn(100)", "family": "joints between two conductors", "design": {"substrate": "Nb3Sn", "film": "YSi2 P6/mmm", "fit": 1}, "method": "One abrupt interface between two stoichiometric slabs in vacuum, at 0 K, with the film strained to the substrate. Indices are on the axes of each space group's standard setting. Each crystal was relaxed beforehand in r²SCAN+rVV10 in VASP. The learned potential PET-MAD ranked its faces and endings, and with D3 chose the arrangement, and but for magnetic metals and some other magnets set the film's thinning and inner displacements and each slab's far face, which DFT holds as they are. r²SCAN+rVV10 in our DFT code (PAW, 480 eV, dipole correction) relaxed up to 6 Å on each side of the interface, and the same atoms of each slab alone, for up to three pairs of endings. The values are those of the pair with the highest work of separation less the cost of its two cuts, which is the potential's less what the bare slabs gain in DFT.", "check_against_measurements": {"summary": "The works were compared with published values for 30 pairs. The 6 pairs of solid elements, whose values rest on estimated surface energies, were 0.27 J/m² off (root mean square), but the 24 of a metal on a carbide, nitride or boride, mostly measured as liquid drops and then raised by 28% (the median by which the solid metals' calculated surface energies exceed their liquids' measured surface tensions), were 1.3 J/m² too high on average, and their differences hardly beat predicting none (1.15 against 1.26 J/m²). The work functions of 41 faces, nearly all of elements, were 0.31 eV off, and 0.11 eV too low on average. Works between other compounds, and the distance, are unchecked. About a fifth of the library was added after this comparison: most of its magnets, ordered alloys and semimetals, every crystal of over 24 atoms, and those with Pr, Nd or a noble gas.", "properties": {"work of separation": {"bar": "missed, with an error in a change of 1.18 J/m², against a bar of 0.45 and 1.44 for predicting no change", "least_change_taken_as_resolved": "1.45 J/m²"}, "contact potential": {"bar": "missed, with an error in a change of 0.41 eV, against a bar of 0.30 and 0.82 for predicting no change", "least_change_taken_as_resolved": "0.45 eV"}}}, "warnings": ["Nothing tests how far the two crystals would react in time, or whether this interface could be grown. Other faces, endings or oxygen contents can give very different values."], "caution": "Some of these results are doubtful; see the notes after them.", "substrate": {"formula": "Nb3Sn", "space_group": "Pm-3n", "lattice_lengths_A": [5.291, 5.291, 5.291], "face": "(100)", "cells_in_the_ending": 1, "outer_planes_before_relaxing": "Nb, Nb₂Sn at 1.3 Å, Nb at 2.6 Å", "on_the_relaxed_bare_face": "each element's outermost atom lies at a depth of 0.0 Å for Nb and 1.1 Å for Sn", "bare_work_function_eV": 3.64}, "film": {"formula": "YSi2", "space_group": "P6/mmm", "lattice_lengths_A": [4.067, 4.067, 3.975], "face": "(10-11)", "cells_in_the_ending": 1, "outer_planes_before_relaxing": "Si, Y at 0.4 Å, Si at 0.9 Å, Si at 2.6 Å", "on_the_relaxed_bare_face": "each element's outermost atom lies at a depth of 0.0 Å for Si and 0.6 Å for Y", "note": "The lattice lengths are the unstrained crystal's, and the bare levels the strained film's.", "bare_work_function_eV": 4.11}, "fit": "5 cells of YSi₂(10-11) on 4 of Nb₃Sn(100), with [10-1-2] along [010], in 112.0 Å² and 155 atoms; the film is strained by +4.1% and −0.4% in the plane and −1.4% along its normal", "values": {"work_of_separation_J_per_m2": 3.17, "shortest_distance_across_A": 2.48, "contact_potential_eV": 0.48}, "standard_errors": {}, "definitions": {"work_of_separation_J_per_m2": "The energy to part the interface into two relaxed slabs, with the film still strained.", "shortest_distance_across_A": "The shortest distance between an atom of the substrate and one of the film.", "contact_potential_eV": "The film's work function less the substrate's, on the bare faces that join."}, "search": ["the learned potential PET-MAD, with D3's dispersion, relaxed 32 placings of 2 pairs of endings, and has a work of separation of 3.31 J/m² for this one", "Nb₃Sn ends, before relaxing and in one cell of its face, in Nb, Nb₂Sn at 1.3 Å, Nb at 2.6 Å", "YSi₂ ends, before relaxing and in one cell of its face, in Si, Y at 0.4 Å, Si at 0.9 Å, Si at 2.6 Å"], "other_endings": ["in the same DFT with Nb₃Sn ending in Nb₂Sn, Nb at 1.3 Å, Nb₂Sn at 2.6 Å, which ranks 0.57 J/m² behind: contact potential −0.04 eV and work of separation 2.62 J/m², with a bare work function of 4.16 eV for Nb₃Sn and Si–Nb nearest across (its joined cell's furthest atom, of Si, moved 0.60 Å)"], "bonding": "shortest distance across 2.48 Å (Si–Nb, the film's atom first); contacts within 1.17 times their covalent radii and 0.7 Å of both atoms' shortest: Si–Nb 22.3 per nm² at 2.48–3.10 Å, Si–Sn 0.9 per nm² at 2.56 Å, Y–Sn 3.6 per nm² at 3.23–3.81 Å, Y–Nb 0.9 per nm² at 3.47 Å", "structure": {"cell_A": [[-10.582, 0.0, 0.0], [-5.291, -10.582, 0.0], [0.0, 0.0, 38.4]], "symbols": "Nb Nb Sn Nb Nb Nb Sn Nb Nb Nb Sn Nb Nb Nb Sn Nb Nb Nb Sn Nb Nb Nb Sn Nb Nb Nb Sn Nb Nb Nb Sn Nb Nb Nb Sn Nb Nb Nb Sn Nb Nb Nb Sn Nb Nb Nb Sn Nb Nb Nb Sn Nb Nb Nb Sn Nb Nb Nb Sn Nb Nb Nb Sn Nb Nb Nb Sn Nb Nb Nb Sn Nb Nb Nb Sn Nb Nb Nb Sn Nb Si Y Si Si Y Si Si Y Si Si Y Si Si Y Si Si Y Si Si Y Si Si Y Si Si Y Si Si Y Si Si Y Si Si Y Si Si Y Si Si Y Si Si Y Si Si Y Si Si Y Si Si Y Si Si Y Si Si Y Si Si Y Si Si Y Si Si Y Si Si Y Si Si Y Si", "substrate_atoms": 80, "positions_from_the_learned_potential_A": [[-9.34, -5.3, 7.1], [-6.54, -5.3, 7.11], [-7.94, -2.65, 6.8], [-10.59, -2.65, 8.13], [-7.94, -3.97, 9.5], [-7.94, -1.32, 9.5], [-10.58, -5.29, 9.65], [-10.59, -2.65, 10.85], [-9.26, -5.29, 12.19], [-6.61, -5.29, 12.19], [-7.94, -2.65, 12.19], [-10.58, -2.65, 13.5], [-7.95, -3.94, 14.84], [-7.94, -1.31, 14.87], [-10.58, -5.3, 14.83], [-10.55, -2.64, 16.16], [-9.26, -5.25, 17.49], [-6.62, -5.31, 17.35], [-7.92, -2.59, 17.61], [-10.51, -2.54, 18.78], [-4.05, -5.3, 7.1], [-11.84, -5.3, 7.11], [-2.65, -2.65, 6.8], [-5.3, -2.65, 8.13], [-2.65, -3.97, 9.5], [-2.65, -1.32, 9.5], [-5.29, -5.29, 9.65], [-5.29, -2.65, 10.85], [-3.97, -5.29, 12.19], [-11.91, -5.29, 12.19], [-2.65, -2.65, 12.19], [-5.29, -2.64, 13.5], [-2.65, -3.99, 14.8], [-2.66, -1.34, 14.83], [-5.28, -5.31, 14.79], [-5.31, -2.64, 16.09], [-4.04, -5.34, 17.48], [-11.91, -5.3, 17.45], [-2.62, -2.71, 17.45], [-5.29, -2.86, 18.6], [-4.05, -0.01, 7.1], [-1.25, -0.01, 7.11], [-7.94, -7.94, 6.8], [-10.59, -7.94, 8.13], [-7.94, -9.27, 9.5], [-7.94, -6.61, 9.5], [-5.29, -0.0, 9.65], [-10.59, -7.94, 10.85], [-3.97, 0.0, 12.19], [-1.32, 0.0, 12.19], [-7.94, -7.94, 12.19], [-10.58, -7.95, 13.51], [-7.94, -9.3, 14.76], [-7.94, -6.6, 14.8], [-10.6, -10.57, 14.85], [-10.61, -7.95, 16.19], [-3.99, -0.11, 17.5], [-1.34, -0.07, 17.46], [-7.94, -8.09, 17.3], [-10.36, -7.42, 18.82], [-9.34, -0.01, 7.1], [-6.54, -0.01, 7.11], [-13.23, -7.94, 6.8], [-5.3, -7.94, 8.13], [-13.23, -9.27, 9.5], [-13.23, -6.61, 9.5], [-10.58, -0.0, 9.65], [-5.29, -7.94, 10.85], [-9.26, 0.0, 12.19], [-6.61, 0.0, 12.19], [-13.23, -7.94, 12.19], [-5.29, -7.95, 13.5], [-13.23, -9.23, 14.9], [-13.22, -6.64, 14.88], [-0.0, -0.0, 14.83], [-5.26, -7.95, 16.17], [-14.59, -10.55, 17.49], [-11.82, -10.5, 17.67], [-13.22, -7.92, 17.65], [-5.38, -7.94, 18.86], [-6.65, -8.79, 31.6], [-4.43, -6.67, 30.95], [-7.47, -6.68, 30.79], [-14.17, -8.79, 28.87], [-6.64, -8.79, 28.46], [-4.34, -6.68, 28.06], [-5.92, -6.67, 26.31], [-14.24, -8.79, 25.89], [-6.67, -8.79, 25.47], [-8.22, -8.94, 23.68], [-5.87, -6.64, 23.26], [-14.15, -8.7, 22.94], [-5.11, -8.78, 21.24], [-8.02, -0.6, 20.71], [-7.64, -6.61, 19.39], [-11.94, -6.67, 31.6], [-9.72, -4.55, 30.95], [-12.76, -4.56, 30.79], [-8.88, -6.67, 28.87], [-11.93, -6.67, 28.46], [-9.63, -4.56, 28.06], [-11.21, -4.55, 26.31], [-8.95, -6.67, 25.89], [-11.96, -6.67, 25.47], [-13.53, -6.5, 23.69], [-11.21, -4.56, 23.25], [-8.79, -6.75, 22.87], [-10.48, -6.76, 21.28], [-8.15, -9.13, 20.63], [-10.91, -4.94, 19.8], [-6.65, -4.56, 31.6], [-4.43, -2.44, 30.95], [-7.47, -2.44, 30.79], [-3.59, -4.56, 28.87], [-6.64, -4.55, 28.46], [-4.34, -2.44, 28.06], [-5.92, -2.44, 26.31], [-3.65, -4.55, 25.89], [-6.67, -4.55, 25.47], [-8.19, -4.59, 23.7], [-5.92, -2.43, 23.56], [-3.84, -4.46, 22.47], [-5.39, -5.3, 19.79], [-13.39, -6.69, 20.68], [-5.51, -2.95, 20.98], [-1.35, -2.44, 31.6], [-9.72, -0.32, 30.95], [-2.17, -0.33, 30.79], [-8.88, -2.44, 28.87], [-1.35, -2.44, 28.46], [-9.63, -0.33, 28.06], [-0.63, -0.32, 26.31], [-8.95, -2.44, 25.89], [-1.38, -2.44, 25.47], [-2.92, -2.48, 23.69], [-0.62, -0.29, 23.3], [-8.93, -2.43, 23.0], [-10.44, -2.31, 21.26], [-8.15, -4.23, 20.74], [-0.26, -0.06, 19.8], [-6.65, -0.33, 31.6], [-9.72, -8.79, 30.95], [-12.76, -8.79, 30.79], [-3.59, -0.33, 28.87], [-6.64, -0.32, 28.46], [-9.63, -8.79, 28.06], [-11.21, -8.79, 26.31], [-3.65, -0.32, 25.89], [-6.67, -0.32, 25.47], [-8.17, -0.28, 23.69], [-11.17, -8.8, 23.35], [-3.77, -0.44, 22.69], [-5.0, -0.61, 19.89], [-2.66, -2.3, 20.62], [-11.36, -9.14, 20.34]], "relaxed_positions_A": [[-9.34, -5.3, 7.1], [-6.54, -5.3, 7.11], [-7.94, -2.65, 6.8], [-10.59, -2.65, 8.13], [-7.94, -3.97, 9.5], [-7.94, -1.32, 9.5], [-10.58, -5.29, 9.65], [-10.59, -2.65, 10.85], [-9.26, -5.29, 12.19], [-6.61, -5.29, 12.19], [-7.94, -2.65, 12.19], [-10.59, -2.64, 13.5], [-7.95, -3.95, 14.88], [-7.93, -1.33, 14.91], [-10.58, -5.3, 14.81], [-10.57, -2.67, 16.2], [-9.26, -5.27, 17.44], [-6.61, -5.3, 17.32], [-7.91, -2.61, 17.67], [-10.54, -2.52, 18.8], [-4.05, -5.3, 7.1], [-11.84, -5.3, 7.11], [-2.65, -2.65, 6.8], [-5.3, -2.65, 8.13], [-2.65, -3.97, 9.5], [-2.65, -1.32, 9.5], [-5.29, -5.29, 9.65], [-5.29, -2.65, 10.85], [-3.97, -5.29, 12.19], [-11.91, -5.29, 12.19], [-2.65, -2.65, 12.19], [-5.3, -2.67, 13.51], [-2.69, -3.98, 14.82], [-2.65, -1.38, 14.88], [-5.29, -5.31, 14.77], [-5.32, -2.64, 16.24], [-4.03, -5.36, 17.39], [-11.91, -5.33, 17.43], [-2.69, -2.74, 17.54], [-5.31, -3.0, 18.97], [-4.05, -0.01, 7.1], [-1.25, -0.01, 7.11], [-7.94, -7.94, 6.8], [-10.59, -7.94, 8.13], [-7.94, -9.27, 9.5], [-7.94, -6.61, 9.5], [-5.29, -0.0, 9.65], [-10.59, -7.94, 10.85], [-3.97, 0.0, 12.19], [-1.32, 0.0, 12.19], [-7.94, -7.94, 12.19], [-10.58, -7.94, 13.51], [-7.97, -9.31, 14.73], [-7.93, -6.62, 14.79], [-10.61, -10.6, 14.84], [-10.61, -7.97, 16.19], [-4.03, -0.08, 17.5], [-1.37, -0.12, 17.43], [-7.91, -8.1, 17.27], [-10.3, -7.35, 18.84], [-9.34, -0.01, 7.1], [-6.54, -0.01, 7.11], [-13.23, -7.94, 6.8], [-5.3, -7.94, 8.13], [-13.23, -9.27, 9.5], [-13.23, -6.61, 9.5], [-10.58, -0.0, 9.65], [-5.29, -7.94, 10.85], [-9.26, 0.0, 12.19], [-6.61, 0.0, 12.19], [-13.23, -7.94, 12.19], [-5.29, -7.98, 13.48], [-13.26, -9.25, 14.87], [-13.19, -6.65, 14.9], [-0.01, -0.02, 14.83], [-5.26, -7.96, 16.14], [-14.62, -10.58, 17.49], [-11.82, -10.56, 17.6], [-13.22, -7.96, 17.61], [-5.32, -8.1, 18.83], [-6.57, -8.73, 31.59], [-4.36, -6.61, 30.94], [-7.39, -6.62, 30.79], [-14.1, -8.73, 28.87], [-6.57, -8.73, 28.46], [-4.27, -6.62, 28.05], [-5.85, -6.61, 26.31], [-14.17, -8.73, 25.89], [-6.6, -8.73, 25.47], [-8.15, -8.83, 23.71], [-5.81, -6.6, 23.3], [-14.12, -8.74, 22.92], [-5.14, -8.77, 21.25], [-8.14, -0.34, 20.73], [-7.63, -6.67, 19.38], [-11.87, -6.61, 31.59], [-9.65, -4.49, 30.94], [-12.69, -4.5, 30.79], [-8.81, -6.62, 28.87], [-11.86, -6.61, 28.46], [-9.56, -4.5, 28.05], [-11.14, -4.49, 26.31], [-8.87, -6.61, 25.89], [-11.89, -6.61, 25.47], [-13.45, -6.62, 23.73], [-11.07, -4.49, 23.32], [-8.73, -6.65, 22.87], [-10.47, -6.68, 21.3], [-8.18, -9.09, 20.7], [-10.98, -4.89, 19.82], [-6.57, -4.5, 31.59], [-4.36, -2.38, 30.94], [-7.39, -2.38, 30.79], [-3.52, -4.5, 28.87], [-6.57, -4.5, 28.46], [-4.27, -2.38, 28.05], [-5.85, -2.38, 26.31], [-3.58, -4.49, 25.89], [-6.6, -4.49, 25.47], [-8.12, -4.52, 23.72], [-5.82, -2.36, 23.39], [-3.41, -4.48, 22.86], [-5.44, -5.64, 19.62], [-13.39, -6.68, 20.74], [-5.1, -4.12, 21.29], [-1.28, -2.38, 31.59], [-9.65, -0.26, 30.94], [-2.1, -0.27, 30.79], [-8.81, -2.38, 28.87], [-1.28, -2.38, 28.46], [-9.56, -0.27, 28.05], [-0.56, -0.26, 26.31], [-8.87, -2.38, 25.89], [-1.31, -2.38, 25.47], [-2.83, -2.34, 23.74], [-0.52, -0.27, 23.33], [-8.78, -2.38, 22.91], [-10.4, -2.32, 21.27], [-8.16, -4.3, 20.73], [-0.4, -0.07, 19.83], [-6.57, -0.27, 31.59], [-9.65, -8.73, 30.94], [-12.69, -8.73, 30.79], [-3.52, -0.27, 28.87], [-6.57, -0.26, 28.46], [-9.56, -8.73, 28.05], [-11.14, -8.73, 26.31], [-3.58, -0.26, 25.89], [-6.6, -0.26, 25.47], [-8.07, -0.25, 23.68], [-11.13, -8.71, 23.36], [-3.64, -0.32, 22.81], [-5.05, -0.62, 19.88], [-2.67, -2.25, 20.73], [-11.32, -9.1, 20.29]], "largest_force_eV_per_A": 0.048}, "notes_on_the_results": {"warnings": ["The joined cell has rearranged, moving an atom of Si in YSi₂ by 2.2 Å, and another search could end elsewhere.", "The crystals have begun to react or mix, and the values include that. These atoms have lost at least half of their shortest bonds to their own crystal, and are bonded to the other: 1 Si of YSi₂ (from Si to Sn) and 1 Si of YSi₂ (from Si to Nb)."]}, "run_times": ["structure search with the learned potential PET-MAD and D3 (155 atoms): 305 s on 16 vCPUs (AMD EPYC).", "r²SCAN+rVV10 relaxation of a slab in our DFT code, 5 runs (75 to 155 atoms): 63 to 533 s each on 16 vCPUs (AMD EPYC, Intel Xeon).", "r²SCAN+rVV10 single point of a slab in our DFT code, 2 runs (155 atoms): 164 to 505 s each on 60 vCPUs (AMD EPYC, Intel Xeon).", "r²SCAN+rVV10 single point of a slab in our DFT code, 3 runs (75 to 80 atoms): 48 to 125 s each on 16 vCPUs (AMD EPYC)."]}